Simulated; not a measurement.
{"series": "O K edges: oxygen vacancies in amorphous In–Zn oxide (In:Zn = 1:1)", "what_changes": "the site", "about": "These values are gathered from the members' own records, and the series may have further members that aren't given here. A pair of members is compared in the methods that have both. The methods disagree on it if two put it in opposite orders, each by more than any stated margin, and it's otherwise too close to tell if one is within that margin. Signs are counted likewise. A percentage is null where the mean size is within the margin. Agreement between methods doesn't show that they're right.", "quantities": [{"quantity": "the edge of the most changed O within 4 Å at charge 0, in eV", "methods_and_checks": ["Plane-wave PAW DFT in VASP 6.6.1, with the potentials In_d, Ga_d_GW, Zn, O and H, at 450 eV, in a periodic amorphous cell of about 72 metal atoms, made self-consistent at the one k-point (¼, ¼, ¼). Each run begins with a rough one in PBEsol, which in a charged cell gives a BRMIX warning, as it starts from neutral atoms. Every run is a single point at a structure that r²SCAN relaxed in our DFT code, in a cell that a learned potential had quenched. A defect's structure is a minimum from a search about one site. It needn't be the lowest there, nor its charge the stable one. The cell has one defect for about 100 O, and a uniform background cancels any charge. Its O are matched to the perfect film's by the least movement, which also names any vacant site, and a distance from the defect is from the nearest of that site and its H. The O K edge is the absorption of X-rays by one O's 1s electron, in the dipole approximation, as the mean of three polarisations. The cell is made self-consistent, without spin, with a whole 1s electron or half of one taken from that O and from the cell, in the meta-GGA r²SCAN or LAK. With that density held, the empty levels are found at four special k-points. A line's energy is its level, plus the cost in total energy of the whole hole in the same functional, plus one constant for each method, which puts crystalline ZnO's highest peak at 537.6 eV, the median of seven published spectra, which span 1.1 eV. Lines are Gaussians, 1 eV wide at half height, and there are no vibrations or excitations of a second electron. Everything is for 528 to 548 eV. The edge is where the cross-section first reaches 0.25 Mb, the mean energy is weighted by it, and a peak is a maximum that stands out by 3% of the highest. An initial-state shift is the depth of r²SCAN's 1s level with no hole, less the mean in the perfect cell. For that, the levels of the half of the atoms that lie furthest from the defect are aligned with the perfect cell's. The O is the hydroxyl's, or at a vacancy the one within 4 Å whose level the vacancy changes most, up or down. It's compared with the O at the same site of the perfect film. A film's spectrum would be the mean over all its O. In, Ga and Zn count as bonded to O within 2.65, 2.35 and 2.5 Å, and to H within 2.45, 2.2 and 2.25, and H to O within 1.3. At three sites in r²SCAN with a whole hole, a 3×3×3 mesh in place of the four k-points changed the cross-section by 1% on average, and moved the edge and peaks by at most 0.1 eV, though a faint peak can come or go. No larger cell was tried, and no second code has repeated a spectrum. Six measured peaks of crystalline β-Ga₂O₃, In₂O₃ and Mg(OH)₂ were compared with our nearest ones. On the scale that we had fixed beforehand, from the highest peaks of ZnO and MgO, r²SCAN's with a whole hole were 1.0 eV off on average, or 30% of the peaks' spacing, which misses our bar of 15%. That matched different peaks of MgO, so after seeing the spectra we set the scale here on ZnO alone. On it the miss is 0.5 eV (15%) with a whole hole in either functional, which is no fresh test. Half a hole does as well on the oxides, but gives no separate first peak in the hydroxide. The heights weren't checked, and we found no measured spectrum of a film like these or of a defect."], "members": [{"member": "cell 1, site 76, O 95 (In2Zn2)", "note": "Its form is shallow in r²SCAN, and may ionise in a larger cell.", "r²SCAN, whole hole": 531.31}, {"member": "cell 1, site 87, O 80 (In2Zn2)"}, {"member": "cell 2, site 108, O 118 (InZn3)", "r²SCAN, whole hole": 531.79, "LAK, whole hole": 531.74}, {"member": "cell 2, site 135, O 74 (In3)", "note": "Its form is shallow in r²SCAN, and may ionise in a larger cell.", "r²SCAN, whole hole": 531.28, "r²SCAN, half a hole": 531.09, "LAK, whole hole": 531.25}, {"member": "cell 2, site 75, O 77 (In2Zn2)"}, {"note": "Its form leaves a lasting rearrangement of the film."}, {"member": "cell 4, site 161, O 137 (In2Zn2)", "note": "Its form is shallow in r²SCAN, and may ionise in a larger cell. Its form leaves a lasting rearrangement of the film.", "r²SCAN, whole hole": 531.1, "r²SCAN, half a hole": 530.86, "LAK, whole hole": 531.03}, {"note": "Its form relaxes to another structure in HSE06."}, {"r²SCAN, half a hole": 531.38, "LAK, whole hole": 531.5}, {"member": "cell 5, site 148, O 78 (In4)", "r²SCAN, whole hole": 530.84, "r²SCAN, half a hole": 530.6, "LAK, whole hole": 530.75}, {"member": "cell 6, site 116, O 91 (In3Zn)", "note": "Its form is shallow in r²SCAN, and may ionise in a larger cell.", "r²SCAN, whole hole": 531.73, "r²SCAN, half a hole": 531.56, "LAK, whole hole": 531.72}, {"note": "Its form is shallow in r²SCAN, and may ionise in a larger cell.", "r²SCAN, whole hole": 531.75, "LAK, whole hole": 531.68}, {"r²SCAN, half a hole": 531.38, "LAK, whole hole": 531.54}, {"member": "cell 6, site 82, O 157 (In2Zn2)", "note": "Its form is shallow in r²SCAN, and may ionise in a larger cell.", "r²SCAN, whole hole": 531.22, "r²SCAN, half a hole": 530.72}, {"r²SCAN, whole hole": 531.68, "LAK, whole hole": 531.68}, {"r²SCAN, whole hole": 532.33, "r²SCAN, half a hole": 531.99, "LAK, whole hole": 532.3}, {"member": "cell 7, site 151, O 104 (In2Zn)", "r²SCAN, whole hole": 531.04}]}, {"quantity": "the mean energy of the most changed O within 4 Å at charge 0, in eV", "methods_and_checks": ["Plane-wave PAW DFT in VASP 6.6.1, with the potentials In_d, Ga_d_GW, Zn, O and H, at 450 eV, in a periodic amorphous cell of about 72 metal atoms, made self-consistent at the one k-point (¼, ¼, ¼). Each run begins with a rough one in PBEsol, which in a charged cell gives a BRMIX warning, as it starts from neutral atoms. Every run is a single point at a structure that r²SCAN relaxed in our DFT code, in a cell that a learned potential had quenched. A defect's structure is a minimum from a search about one site. It needn't be the lowest there, nor its charge the stable one. The cell has one defect for about 100 O, and a uniform background cancels any charge. Its O are matched to the perfect film's by the least movement, which also names any vacant site, and a distance from the defect is from the nearest of that site and its H. The O K edge is the absorption of X-rays by one O's 1s electron, in the dipole approximation, as the mean of three polarisations. The cell is made self-consistent, without spin, with a whole 1s electron or half of one taken from that O and from the cell, in the meta-GGA r²SCAN or LAK. With that density held, the empty levels are found at four special k-points. A line's energy is its level, plus the cost in total energy of the whole hole in the same functional, plus one constant for each method, which puts crystalline ZnO's highest peak at 537.6 eV, the median of seven published spectra, which span 1.1 eV. Lines are Gaussians, 1 eV wide at half height, and there are no vibrations or excitations of a second electron. Everything is for 528 to 548 eV. The edge is where the cross-section first reaches 0.25 Mb, the mean energy is weighted by it, and a peak is a maximum that stands out by 3% of the highest. An initial-state shift is the depth of r²SCAN's 1s level with no hole, less the mean in the perfect cell. For that, the levels of the half of the atoms that lie furthest from the defect are aligned with the perfect cell's. The O is the hydroxyl's, or at a vacancy the one within 4 Å whose level the vacancy changes most, up or down. It's compared with the O at the same site of the perfect film. A film's spectrum would be the mean over all its O. In, Ga and Zn count as bonded to O within 2.65, 2.35 and 2.5 Å, and to H within 2.45, 2.2 and 2.25, and H to O within 1.3. At three sites in r²SCAN with a whole hole, a 3×3×3 mesh in place of the four k-points changed the cross-section by 1% on average, and moved the edge and peaks by at most 0.1 eV, though a faint peak can come or go. No larger cell was tried, and no second code has repeated a spectrum. Six measured peaks of crystalline β-Ga₂O₃, In₂O₃ and Mg(OH)₂ were compared with our nearest ones. On the scale that we had fixed beforehand, from the highest peaks of ZnO and MgO, r²SCAN's with a whole hole were 1.0 eV off on average, or 30% of the peaks' spacing, which misses our bar of 15%. That matched different peaks of MgO, so after seeing the spectra we set the scale here on ZnO alone. On it the miss is 0.5 eV (15%) with a whole hole in either functional, which is no fresh test. Half a hole does as well on the oxides, but gives no separate first peak in the hydroxide. The heights weren't checked, and we found no measured spectrum of a film like these or of a defect."], "members": [{"r²SCAN, half a hole": 538.11, "LAK, whole hole": 538.11}, {"member": "cell 1, site 76, O 95 (In2Zn2)", "note": "Its form is shallow in r²SCAN, and may ionise in a larger cell.", "r²SCAN, whole hole": 538.22, "r²SCAN, half a hole": 538.31, "LAK, whole hole": 538.21}, {"member": "cell 1, site 87, O 80 (In2Zn2)", "r²SCAN, whole hole": 538.31, "r²SCAN, half a hole": 538.34, "LAK, whole hole": 538.27}, {"r²SCAN, whole hole": 538.46, "r²SCAN, half a hole": 538.52, "LAK, whole hole": 538.43}, {"member": "cell 2, site 108, O 118 (InZn3)", "r²SCAN, whole hole": 538.53, "r²SCAN, half a hole": 538.66, "LAK, whole hole": 538.49}, {"member": "cell 2, site 135, O 74 (In3)", "note": "Its form is shallow in r²SCAN, and may ionise in a larger cell.", "r²SCAN, whole hole": 538.2, "r²SCAN, half a hole": 538.16, "LAK, whole hole": 538.21}, {"member": "cell 2, site 75, O 77 (In2Zn2)", "r²SCAN, whole hole": 538.6, "r²SCAN, half a hole": 538.72, "LAK, whole hole": 538.59}, {"r²SCAN, whole hole": 538.25, "r²SCAN, half a hole": 538.4, "LAK, whole hole": 538.2}, {"r²SCAN, whole hole": 538.79, "r²SCAN, half a hole": 538.97, "LAK, whole hole": 538.74}, {"r²SCAN, whole hole": 537.92, "r²SCAN, half a hole": 538.02, "LAK, whole hole": 537.94}, {"r²SCAN, whole hole": 538.31, "r²SCAN, half a hole": 538.33, "LAK, whole hole": 538.28}, {"note": "Its form leaves a lasting rearrangement of the film.", "r²SCAN, whole hole": 538.57, "r²SCAN, half a hole": 538.6}, {"r²SCAN, whole hole": 538.41, "r²SCAN, half a hole": 538.46, "LAK, whole hole": 538.34}, {"member": "cell 4, site 161, O 137 (In2Zn2)", "note": "Its form is shallow in r²SCAN, and may ionise in a larger cell. Its form leaves a lasting rearrangement of the film.", "r²SCAN, whole hole": 538.23, "r²SCAN, half a hole": 538.21, "LAK, whole hole": 538.21}, {"note": "Its form relaxes to another structure in HSE06.", "r²SCAN, whole hole": 538.23, "r²SCAN, half a hole": 538.31, "LAK, whole hole": 538.19}, {"r²SCAN, whole hole": 538.45, "r²SCAN, half a hole": 538.45, "LAK, whole hole": 538.41}, {"member": "cell 5, site 148, O 78 (In4)", "r²SCAN, whole hole": 538.2, "r²SCAN, half a hole": 538.21, "LAK, whole hole": 538.19}, {"r²SCAN, whole hole": 538.09, "r²SCAN, half a hole": 538.11, "LAK, whole hole": 538.08}, {"member": "cell 6, site 116, O 91 (In3Zn)", "note": "Its form is shallow in r²SCAN, and may ionise in a larger cell.", "r²SCAN, whole hole": 538.51, "r²SCAN, half a hole": 538.63, "LAK, whole hole": 538.53}, {"note": "Its form is shallow in r²SCAN, and may ionise in a larger cell.", "r²SCAN, whole hole": 538.65, "r²SCAN, half a hole": 538.79, "LAK, whole hole": 538.65}, {"r²SCAN, whole hole": 537.97, "r²SCAN, half a hole": 537.98, "LAK, whole hole": 537.93}, {"member": "cell 6, site 82, O 157 (In2Zn2)", "note": "Its form is shallow in r²SCAN, and may ionise in a larger cell.", "r²SCAN, whole hole": 538.5, "r²SCAN, half a hole": 538.46, "LAK, whole hole": 538.45}, {"r²SCAN, whole hole": 538.74, "r²SCAN, half a hole": 538.87, "LAK, whole hole": 538.74}, {"r²SCAN, whole hole": 538.66, "r²SCAN, half a hole": 538.84, "LAK, whole hole": 538.62}, {"member": "cell 7, site 151, O 104 (In2Zn)", "r²SCAN, whole hole": 538.49, "r²SCAN, half a hole": 538.52, "LAK, whole hole": 538.44}]}, {"quantity": "the change from the perfect film in the edge of the most changed O within 4 Å at charge 0, in eV", "methods_and_checks": ["Plane-wave PAW DFT in VASP 6.6.1, with the potentials In_d, Ga_d_GW, Zn, O and H, at 450 eV, in a periodic amorphous cell of about 72 metal atoms, made self-consistent at the one k-point (¼, ¼, ¼). Each run begins with a rough one in PBEsol, which in a charged cell gives a BRMIX warning, as it starts from neutral atoms. Every run is a single point at a structure that r²SCAN relaxed in our DFT code, in a cell that a learned potential had quenched. A defect's structure is a minimum from a search about one site. It needn't be the lowest there, nor its charge the stable one. The cell has one defect for about 100 O, and a uniform background cancels any charge. Its O are matched to the perfect film's by the least movement, which also names any vacant site, and a distance from the defect is from the nearest of that site and its H. The O K edge is the absorption of X-rays by one O's 1s electron, in the dipole approximation, as the mean of three polarisations. The cell is made self-consistent, without spin, with a whole 1s electron or half of one taken from that O and from the cell, in the meta-GGA r²SCAN or LAK. With that density held, the empty levels are found at four special k-points. A line's energy is its level, plus the cost in total energy of the whole hole in the same functional, plus one constant for each method, which puts crystalline ZnO's highest peak at 537.6 eV, the median of seven published spectra, which span 1.1 eV. Lines are Gaussians, 1 eV wide at half height, and there are no vibrations or excitations of a second electron. Everything is for 528 to 548 eV. The edge is where the cross-section first reaches 0.25 Mb, the mean energy is weighted by it, and a peak is a maximum that stands out by 3% of the highest. An initial-state shift is the depth of r²SCAN's 1s level with no hole, less the mean in the perfect cell. For that, the levels of the half of the atoms that lie furthest from the defect are aligned with the perfect cell's. The O is the hydroxyl's, or at a vacancy the one within 4 Å whose level the vacancy changes most, up or down. It's compared with the O at the same site of the perfect film. A film's spectrum would be the mean over all its O. In, Ga and Zn count as bonded to O within 2.65, 2.35 and 2.5 Å, and to H within 2.45, 2.2 and 2.25, and H to O within 1.3. At three sites in r²SCAN with a whole hole, a 3×3×3 mesh in place of the four k-points changed the cross-section by 1% on average, and moved the edge and peaks by at most 0.1 eV, though a faint peak can come or go. No larger cell was tried, and no second code has repeated a spectrum. Six measured peaks of crystalline β-Ga₂O₃, In₂O₃ and Mg(OH)₂ were compared with our nearest ones. On the scale that we had fixed beforehand, from the highest peaks of ZnO and MgO, r²SCAN's with a whole hole were 1.0 eV off on average, or 30% of the peaks' spacing, which misses our bar of 15%. That matched different peaks of MgO, so after seeing the spectra we set the scale here on ZnO alone. On it the miss is 0.5 eV (15%) with a whole hole in either functional, which is no fresh test. Half a hole does as well on the oxides, but gives no separate first peak in the hydroxide. The heights weren't checked, and we found no measured spectrum of a film like these or of a defect."], "members": [{"r²SCAN, half a hole": -0.3}, {"member": "cell 1, site 76, O 95 (In2Zn2)", "note": "Its form is shallow in r²SCAN, and may ionise in a larger cell.", "r²SCAN, whole hole": -0.35, "r²SCAN, half a hole": -0.53}, {"member": "cell 1, site 87, O 80 (In2Zn2)", "r²SCAN, half a hole": -0.42}, {"r²SCAN, whole hole": -0.22, "LAK, whole hole": -0.19}, {"member": "cell 2, site 108, O 118 (InZn3)", "r²SCAN, whole hole": -0.21, "r²SCAN, half a hole": -0.24, "LAK, whole hole": -0.21}, {"member": "cell 2, site 135, O 74 (In3)", "note": "Its form is shallow in r²SCAN, and may ionise in a larger cell.", "r²SCAN, whole hole": -0.38, "r²SCAN, half a hole": -0.5}, {"member": "cell 2, site 75, O 77 (In2Zn2)", "r²SCAN, half a hole": -0.51, "LAK, whole hole": -0.42}, {"r²SCAN, whole hole": 0.33, "r²SCAN, half a hole": 0.3, "LAK, whole hole": 0.33}, {"r²SCAN, whole hole": -0.1, "r²SCAN, half a hole": -0.29}, {"r²SCAN, whole hole": -0.74, "r²SCAN, half a hole": -0.72, "LAK, whole hole": -0.74}, {"r²SCAN, whole hole": 0.06, "r²SCAN, half a hole": -0.01, "LAK, whole hole": 0.05}, {"note": "Its form leaves a lasting rearrangement of the film.", "r²SCAN, whole hole": -0.11, "r²SCAN, half a hole": -0.22, "LAK, whole hole": -0.13}, {"r²SCAN, whole hole": 0.02, "r²SCAN, half a hole": -0.03, "LAK, whole hole": 0.0}, {"member": "cell 4, site 161, O 137 (In2Zn2)", "note": "Its form is shallow in r²SCAN, and may ionise in a larger cell. Its form leaves a lasting rearrangement of the film.", "r²SCAN, whole hole": -0.65, "r²SCAN, half a hole": -0.66, "LAK, whole hole": -0.65}, {"note": "Its form relaxes to another structure in HSE06.", "r²SCAN, whole hole": -0.06, "r²SCAN, half a hole": -0.13, "LAK, whole hole": -0.08}, {"r²SCAN, whole hole": 0.3, "r²SCAN, half a hole": 0.33}, {"member": "cell 5, site 148, O 78 (In4)", "LAK, whole hole": -0.4}, {"r²SCAN, whole hole": -0.06}, {"member": "cell 6, site 116, O 91 (In3Zn)", "note": "Its form is shallow in r²SCAN, and may ionise in a larger cell.", "r²SCAN, half a hole": -0.32, "LAK, whole hole": -0.22}, {"note": "Its form is shallow in r²SCAN, and may ionise in a larger cell.", "r²SCAN, whole hole": -0.25, "r²SCAN, half a hole": -0.34, "LAK, whole hole": -0.3}, {"r²SCAN, whole hole": -0.14, "r²SCAN, half a hole": -0.19, "LAK, whole hole": -0.14}, {"member": "cell 6, site 82, O 157 (In2Zn2)", "note": "Its form is shallow in r²SCAN, and may ionise in a larger cell.", "r²SCAN, whole hole": -0.4, "r²SCAN, half a hole": -0.75, "LAK, whole hole": -0.35}, {"r²SCAN, whole hole": -0.35, "r²SCAN, half a hole": -0.51, "LAK, whole hole": -0.35}, {"r²SCAN, whole hole": 0.02, "LAK, whole hole": 0.04}, {"member": "cell 7, site 151, O 104 (In2Zn)", "r²SCAN, whole hole": -0.47, "r²SCAN, half a hole": -0.5, "LAK, whole hole": -0.44}]}, {"quantity": "the change from the perfect film in the mean energy of the most changed O within 4 Å at charge 0, in eV", "methods_and_checks": ["Plane-wave PAW DFT in VASP 6.6.1, with the potentials In_d, Ga_d_GW, Zn, O and H, at 450 eV, in a periodic amorphous cell of about 72 metal atoms, made self-consistent at the one k-point (¼, ¼, ¼). Each run begins with a rough one in PBEsol, which in a charged cell gives a BRMIX warning, as it starts from neutral atoms. Every run is a single point at a structure that r²SCAN relaxed in our DFT code, in a cell that a learned potential had quenched. A defect's structure is a minimum from a search about one site. It needn't be the lowest there, nor its charge the stable one. The cell has one defect for about 100 O, and a uniform background cancels any charge. Its O are matched to the perfect film's by the least movement, which also names any vacant site, and a distance from the defect is from the nearest of that site and its H. The O K edge is the absorption of X-rays by one O's 1s electron, in the dipole approximation, as the mean of three polarisations. The cell is made self-consistent, without spin, with a whole 1s electron or half of one taken from that O and from the cell, in the meta-GGA r²SCAN or LAK. With that density held, the empty levels are found at four special k-points. A line's energy is its level, plus the cost in total energy of the whole hole in the same functional, plus one constant for each method, which puts crystalline ZnO's highest peak at 537.6 eV, the median of seven published spectra, which span 1.1 eV. Lines are Gaussians, 1 eV wide at half height, and there are no vibrations or excitations of a second electron. Everything is for 528 to 548 eV. The edge is where the cross-section first reaches 0.25 Mb, the mean energy is weighted by it, and a peak is a maximum that stands out by 3% of the highest. An initial-state shift is the depth of r²SCAN's 1s level with no hole, less the mean in the perfect cell. For that, the levels of the half of the atoms that lie furthest from the defect are aligned with the perfect cell's. The O is the hydroxyl's, or at a vacancy the one within 4 Å whose level the vacancy changes most, up or down. It's compared with the O at the same site of the perfect film. A film's spectrum would be the mean over all its O. In, Ga and Zn count as bonded to O within 2.65, 2.35 and 2.5 Å, and to H within 2.45, 2.2 and 2.25, and H to O within 1.3. At three sites in r²SCAN with a whole hole, a 3×3×3 mesh in place of the four k-points changed the cross-section by 1% on average, and moved the edge and peaks by at most 0.1 eV, though a faint peak can come or go. No larger cell was tried, and no second code has repeated a spectrum. Six measured peaks of crystalline β-Ga₂O₃, In₂O₃ and Mg(OH)₂ were compared with our nearest ones. On the scale that we had fixed beforehand, from the highest peaks of ZnO and MgO, r²SCAN's with a whole hole were 1.0 eV off on average, or 30% of the peaks' spacing, which misses our bar of 15%. That matched different peaks of MgO, so after seeing the spectra we set the scale here on ZnO alone. On it the miss is 0.5 eV (15%) with a whole hole in either functional, which is no fresh test. Half a hole does as well on the oxides, but gives no separate first peak in the hydroxide. The heights weren't checked, and we found no measured spectrum of a film like these or of a defect."], "members": [{"r²SCAN, whole hole": -0.05, "r²SCAN, half a hole": -0.13, "LAK, whole hole": -0.04}, {"member": "cell 1, site 76, O 95 (In2Zn2)", "note": "Its form is shallow in r²SCAN, and may ionise in a larger cell.", "r²SCAN, whole hole": -0.17, "LAK, whole hole": -0.17}, {"member": "cell 1, site 87, O 80 (In2Zn2)", "r²SCAN, whole hole": -0.08, "r²SCAN, half a hole": -0.14, "LAK, whole hole": -0.08}, {"r²SCAN, whole hole": -0.06, "r²SCAN, half a hole": -0.15, "LAK, whole hole": -0.06}, {"member": "cell 2, site 108, O 118 (InZn3)", "r²SCAN, whole hole": -0.09, "r²SCAN, half a hole": -0.15, "LAK, whole hole": -0.1}, {"member": "cell 2, site 135, O 74 (In3)", "note": "Its form is shallow in r²SCAN, and may ionise in a larger cell.", "r²SCAN, whole hole": -0.27, "r²SCAN, half a hole": -0.47, "LAK, whole hole": -0.24}, {"member": "cell 2, site 75, O 77 (In2Zn2)", "r²SCAN, whole hole": 0.0, "r²SCAN, half a hole": -0.14, "LAK, whole hole": 0.0}, {"r²SCAN, whole hole": -0.21, "r²SCAN, half a hole": -0.14, "LAK, whole hole": -0.19}, {"r²SCAN, whole hole": 0.04, "r²SCAN, half a hole": -0.04, "LAK, whole hole": 0.05}, {"r²SCAN, half a hole": 0.29, "LAK, whole hole": 0.3}, {"r²SCAN, whole hole": -0.21, "r²SCAN, half a hole": -0.38}, {"note": "Its form leaves a lasting rearrangement of the film.", "r²SCAN, whole hole": 0.34, "r²SCAN, half a hole": 0.32, "LAK, whole hole": 0.35}, {"r²SCAN, half a hole": -0.21}, {"member": "cell 4, site 161, O 137 (In2Zn2)", "note": "Its form is shallow in r²SCAN, and may ionise in a larger cell. Its form leaves a lasting rearrangement of the film.", "r²SCAN, half a hole": -0.44, "LAK, whole hole": -0.25}, {"note": "Its form relaxes to another structure in HSE06.", "r²SCAN, whole hole": 0.05, "r²SCAN, half a hole": 0.05, "LAK, whole hole": 0.06}, {"r²SCAN, whole hole": -0.15, "LAK, whole hole": -0.14}, {"member": "cell 5, site 148, O 78 (In4)", "r²SCAN, whole hole": -0.02, "r²SCAN, half a hole": -0.13, "LAK, whole hole": -0.01}, {"r²SCAN, half a hole": -0.31}, {"member": "cell 6, site 116, O 91 (In3Zn)", "note": "Its form is shallow in r²SCAN, and may ionise in a larger cell.", "r²SCAN, whole hole": 0.17, "r²SCAN, half a hole": 0.08, "LAK, whole hole": 0.2}, {"note": "Its form is shallow in r²SCAN, and may ionise in a larger cell.", "r²SCAN, whole hole": 0.05, "r²SCAN, half a hole": -0.08, "LAK, whole hole": 0.04}, {"LAK, whole hole": -0.17}, {"member": "cell 6, site 82, O 157 (In2Zn2)", "note": "Its form is shallow in r²SCAN, and may ionise in a larger cell.", "r²SCAN, whole hole": 0.02, "LAK, whole hole": 0.01}, {"r²SCAN, whole hole": 0.03, "r²SCAN, half a hole": -0.11, "LAK, whole hole": 0.03}, {"r²SCAN, whole hole": -0.04, "r²SCAN, half a hole": -0.14, "LAK, whole hole": -0.03}, {"member": "cell 7, site 151, O 104 (In2Zn)", "r²SCAN, whole hole": -0.06, "r²SCAN, half a hole": -0.15, "LAK, whole hole": -0.06}]}, {"quantity": "the edge of the most changed O within 4 Å at charge +2, in eV", "methods_and_checks": ["Plane-wave PAW DFT in VASP 6.6.1, with the potentials In_d, Ga_d_GW, Zn, O and H, at 450 eV, in a periodic amorphous cell of about 72 metal atoms, made self-consistent at the one k-point (¼, ¼, ¼). Each run begins with a rough one in PBEsol, which in a charged cell gives a BRMIX warning, as it starts from neutral atoms. Every run is a single point at a structure that r²SCAN relaxed in our DFT code, in a cell that a learned potential had quenched. A defect's structure is a minimum from a search about one site. It needn't be the lowest there, nor its charge the stable one. The cell has one defect for about 100 O, and a uniform background cancels any charge. Its O are matched to the perfect film's by the least movement, which also names any vacant site, and a distance from the defect is from the nearest of that site and its H. The O K edge is the absorption of X-rays by one O's 1s electron, in the dipole approximation, as the mean of three polarisations. The cell is made self-consistent, without spin, with a whole 1s electron or half of one taken from that O and from the cell, in the meta-GGA r²SCAN or LAK. With that density held, the empty levels are found at four special k-points. A line's energy is its level, plus the cost in total energy of the whole hole in the same functional, plus one constant for each method, which puts crystalline ZnO's highest peak at 537.6 eV, the median of seven published spectra, which span 1.1 eV. Lines are Gaussians, 1 eV wide at half height, and there are no vibrations or excitations of a second electron. Everything is for 528 to 548 eV. The edge is where the cross-section first reaches 0.25 Mb, the mean energy is weighted by it, and a peak is a maximum that stands out by 3% of the highest. An initial-state shift is the depth of r²SCAN's 1s level with no hole, less the mean in the perfect cell. For that, the levels of the half of the atoms that lie furthest from the defect are aligned with the perfect cell's. The O is the hydroxyl's, or at a vacancy the one within 4 Å whose level the vacancy changes most, up or down. It's compared with the O at the same site of the perfect film. A film's spectrum would be the mean over all its O. The initial-state shifts aren't corrected for the charged defect's periodic images or background. In, Ga and Zn count as bonded to O within 2.65, 2.35 and 2.5 Å, and to H within 2.45, 2.2 and 2.25, and H to O within 1.3. At three sites in r²SCAN with a whole hole, a 3×3×3 mesh in place of the four k-points changed the cross-section by 1% on average, and moved the edge and peaks by at most 0.1 eV, though a faint peak can come or go. No larger cell was tried, and no second code has repeated a spectrum. Six measured peaks of crystalline β-Ga₂O₃, In₂O₃ and Mg(OH)₂ were compared with our nearest ones. On the scale that we had fixed beforehand, from the highest peaks of ZnO and MgO, r²SCAN's with a whole hole were 1.0 eV off on average, or 30% of the peaks' spacing, which misses our bar of 15%. That matched different peaks of MgO, so after seeing the spectra we set the scale here on ZnO alone. On it the miss is 0.5 eV (15%) with a whole hole in either functional, which is no fresh test. Half a hole does as well on the oxides, but gives no separate first peak in the hydroxide. The heights weren't checked, and we found no measured spectrum of a film like these or of a defect."], "members": [{"LAK, whole hole": 531.48}, {"member": "cell 1, site 76, O 90 (In3Zn)", "LAK, whole hole": 531.4}, {"member": "cell 1, site 87, O 104 (In2Zn2)"}, {"r²SCAN, whole hole": 531.13, "r²SCAN, half a hole": 530.94, "LAK, whole hole": 531.05}, {"member": "cell 2, site 108, O 107 (In3Zn)", "r²SCAN, whole hole": 530.99, "LAK, whole hole": 530.94}, {"member": "cell 2, site 135, O 96 (In4)", "r²SCAN, whole hole": 531.23, "r²SCAN, half a hole": 531.04, "LAK, whole hole": 531.14}, {"member": "cell 2, site 75, O 77 (In2Zn2)", "r²SCAN, whole hole": 531.66, "LAK, whole hole": 531.56}, {"member": "cell 2, site 93, O 100 (In2Zn2)", "r²SCAN, whole hole": 531.25, "r²SCAN, half a hole": 530.99, "LAK, whole hole": 531.16}, {"r²SCAN, half a hole": 531.23, "LAK, whole hole": 531.26}, {"r²SCAN, whole hole": 531.66, "r²SCAN, half a hole": 531.54, "LAK, whole hole": 531.54}, {"note": "Its form leaves a lasting rearrangement of the film. Its form lies over another that a wider search found at its site. Its form relaxes to another structure in HSE06.", "r²SCAN, whole hole": 531.94, "r²SCAN, half a hole": 531.8, "LAK, whole hole": 531.88}, {"r²SCAN, whole hole": 532.16, "r²SCAN, half a hole": 531.97, "LAK, whole hole": 532.11}, {"member": "cell 3, site 90, O 88 (InZn2)", "note": "Its form lies over another that a wider search found at its site."}, {"note": "Its form leaves a lasting rearrangement of the film.", "r²SCAN, half a hole": 530.48, "LAK, whole hole": 530.72}, {"member": "cell 4, site 126, O 108 (In3Zn)", "note": "Its form leaves a lasting rearrangement of the film. Its form relaxes to another structure in HSE06.", "r²SCAN, half a hole": 531.21}, {"r²SCAN, whole hole": 532.09, "r²SCAN, half a hole": 531.89, "LAK, whole hole": 531.91}, {"member": "cell 4, site 161, O 99 (In3)", "note": "Its form leaves a lasting rearrangement of the film. Its form lies over another that a wider search found at its site.", "r²SCAN, whole hole": 531.1, "r²SCAN, half a hole": 531.01, "LAK, whole hole": 530.99}, {"r²SCAN, whole hole": 530.22, "r²SCAN, half a hole": 530.0, "LAK, whole hole": 530.06}, {"r²SCAN, whole hole": 531.56}, {"member": "cell 5, site 148, O 133 (In3)", "note": "Its form leaves a lasting rearrangement of the film.", "r²SCAN, whole hole": 530.92, "r²SCAN, half a hole": 530.72, "LAK, whole hole": 530.83}, {"note": "Its form leaves a lasting rearrangement of the film.", "r²SCAN, whole hole": 531.13, "LAK, whole hole": 531.03}, {"member": "cell 6, site 116, O 77 (InZn3)", "note": "Its form lies over another that a wider search found at its site.", "r²SCAN, whole hole": 531.18, "r²SCAN, half a hole": 531.05, "LAK, whole hole": 531.02}, {"member": "cell 6, site 116, from a later search, O 77 (InZn3)", "note": "Its form leaves a lasting rearrangement of the film.", "r²SCAN, whole hole": 531.98, "r²SCAN, half a hole": 531.76, "LAK, whole hole": 531.85}, {"member": "cell 6, site 132, O 92 (In2Zn2)", "r²SCAN, whole hole": 531.63, "r²SCAN, half a hole": 531.41, "LAK, whole hole": 531.53}, {"member": "cell 6, site 148, O 98 (InZn3)", "r²SCAN, whole hole": 530.84, "r²SCAN, half a hole": 530.66, "LAK, whole hole": 530.62}, {"LAK, whole hole": 531.47}, {"member": "cell 7, site 108, O 77 (In3)", "note": "Its form lies over another that a wider search found at its site. Its form relaxes to another structure in HSE06.", "r²SCAN, whole hole": 531.07, "r²SCAN, half a hole": 530.84}, {"member": "cell 7, site 108, from a later search, O 74 (In3)", "note": "Its form leaves a lasting rearrangement of the film.", "r²SCAN, half a hole": 530.83, "LAK, whole hole": 530.97}, {"note": "Its form leaves a lasting rearrangement of the film."}, {"member": "cell 7, site 147, O 129 (InZn3)", "note": "Its form leaves a lasting rearrangement of the film.", "r²SCAN, whole hole": 531.72, "r²SCAN, half a hole": 531.64}, {"member": "cell 7, site 151, O 84 (InZn3)", "note": "Its form leaves a lasting rearrangement of the film. Its form lies over another that a wider search found at its site.", "r²SCAN, whole hole": 531.66, "LAK, whole hole": 531.53}, {"member": "cell 7, site 151, from a later search, O 138 (In3Zn)", "r²SCAN, whole hole": 531.42, "r²SCAN, half a hole": 531.19, "LAK, whole hole": 531.28}]}, {"quantity": "the mean energy of the most changed O within 4 Å at charge +2, in eV", "methods_and_checks": ["Plane-wave PAW DFT in VASP 6.6.1, with the potentials In_d, Ga_d_GW, Zn, O and H, at 450 eV, in a periodic amorphous cell of about 72 metal atoms, made self-consistent at the one k-point (¼, ¼, ¼). Each run begins with a rough one in PBEsol, which in a charged cell gives a BRMIX warning, as it starts from neutral atoms. Every run is a single point at a structure that r²SCAN relaxed in our DFT code, in a cell that a learned potential had quenched. A defect's structure is a minimum from a search about one site. It needn't be the lowest there, nor its charge the stable one. The cell has one defect for about 100 O, and a uniform background cancels any charge. Its O are matched to the perfect film's by the least movement, which also names any vacant site, and a distance from the defect is from the nearest of that site and its H. The O K edge is the absorption of X-rays by one O's 1s electron, in the dipole approximation, as the mean of three polarisations. The cell is made self-consistent, without spin, with a whole 1s electron or half of one taken from that O and from the cell, in the meta-GGA r²SCAN or LAK. With that density held, the empty levels are found at four special k-points. A line's energy is its level, plus the cost in total energy of the whole hole in the same functional, plus one constant for each method, which puts crystalline ZnO's highest peak at 537.6 eV, the median of seven published spectra, which span 1.1 eV. Lines are Gaussians, 1 eV wide at half height, and there are no vibrations or excitations of a second electron. Everything is for 528 to 548 eV. The edge is where the cross-section first reaches 0.25 Mb, the mean energy is weighted by it, and a peak is a maximum that stands out by 3% of the highest. An initial-state shift is the depth of r²SCAN's 1s level with no hole, less the mean in the perfect cell. For that, the levels of the half of the atoms that lie furthest from the defect are aligned with the perfect cell's. The O is the hydroxyl's, or at a vacancy the one within 4 Å whose level the vacancy changes most, up or down. It's compared with the O at the same site of the perfect film. A film's spectrum would be the mean over all its O. The initial-state shifts aren't corrected for the charged defect's periodic images or background. In, Ga and Zn count as bonded to O within 2.65, 2.35 and 2.5 Å, and to H within 2.45, 2.2 and 2.25, and H to O within 1.3. At three sites in r²SCAN with a whole hole, a 3×3×3 mesh in place of the four k-points changed the cross-section by 1% on average, and moved the edge and peaks by at most 0.1 eV, though a faint peak can come or go. No larger cell was tried, and no second code has repeated a spectrum. Six measured peaks of crystalline β-Ga₂O₃, In₂O₃ and Mg(OH)₂ were compared with our nearest ones. On the scale that we had fixed beforehand, from the highest peaks of ZnO and MgO, r²SCAN's with a whole hole were 1.0 eV off on average, or 30% of the peaks' spacing, which misses our bar of 15%. That matched different peaks of MgO, so after seeing the spectra we set the scale here on ZnO alone. On it the miss is 0.5 eV (15%) with a whole hole in either functional, which is no fresh test. Half a hole does as well on the oxides, but gives no separate first peak in the hydroxide. The heights weren't checked, and we found no measured spectrum of a film like these or of a defect."], "members": [{"r²SCAN, whole hole": 538.1, "r²SCAN, half a hole": 538.22, "LAK, whole hole": 538.06}, {"member": "cell 1, site 76, O 90 (In3Zn)", "r²SCAN, whole hole": 538.24, "r²SCAN, half a hole": 538.33, "LAK, whole hole": 538.19}, {"member": "cell 1, site 87, O 104 (In2Zn2)", "r²SCAN, whole hole": 538.35, "r²SCAN, half a hole": 538.41}, {"r²SCAN, whole hole": 538.06, "r²SCAN, half a hole": 538.1, "LAK, whole hole": 538.03}, {"member": "cell 2, site 108, O 107 (In3Zn)", "r²SCAN, whole hole": 537.86, "r²SCAN, half a hole": 537.86, "LAK, whole hole": 537.83}, {"member": "cell 2, site 135, O 96 (In4)", "r²SCAN, whole hole": 538.16, "r²SCAN, half a hole": 538.24, "LAK, whole hole": 538.15}, {"member": "cell 2, site 75, O 77 (In2Zn2)", "r²SCAN, whole hole": 538.48, "r²SCAN, half a hole": 538.59, "LAK, whole hole": 538.45}, {"member": "cell 2, site 93, O 100 (In2Zn2)", "r²SCAN, whole hole": 538.22, "r²SCAN, half a hole": 538.31, "LAK, whole hole": 538.16}, {"r²SCAN, whole hole": 538.61, "LAK, whole hole": 538.56}, {"r²SCAN, whole hole": 538.34, "r²SCAN, half a hole": 538.45, "LAK, whole hole": 538.28}, {"note": "Its form leaves a lasting rearrangement of the film. Its form lies over another that a wider search found at its site. Its form relaxes to another structure in HSE06.", "r²SCAN, whole hole": 538.48, "r²SCAN, half a hole": 538.64, "LAK, whole hole": 538.46}, {"r²SCAN, whole hole": 538.17, "r²SCAN, half a hole": 538.35, "LAK, whole hole": 538.13}, {"member": "cell 3, site 90, O 88 (InZn2)", "note": "Its form lies over another that a wider search found at its site."}, {"note": "Its form leaves a lasting rearrangement of the film.", "r²SCAN, whole hole": 538.27, "r²SCAN, half a hole": 538.32, "LAK, whole hole": 538.24}, {"member": "cell 4, site 126, O 108 (In3Zn)", "note": "Its form leaves a lasting rearrangement of the film. Its form relaxes to another structure in HSE06.", "r²SCAN, whole hole": 538.33, "r²SCAN, half a hole": 538.46, "LAK, whole hole": 538.31}, {"r²SCAN, whole hole": 538.56, "r²SCAN, half a hole": 538.68, "LAK, whole hole": 538.47}, {"member": "cell 4, site 161, O 99 (In3)", "note": "Its form leaves a lasting rearrangement of the film. Its form lies over another that a wider search found at its site.", "r²SCAN, half a hole": 538.64, "LAK, whole hole": 538.51}, {"r²SCAN, whole hole": 537.74, "r²SCAN, half a hole": 537.62, "LAK, whole hole": 537.67}, {"r²SCAN, whole hole": 538.67, "r²SCAN, half a hole": 538.79}, {"member": "cell 5, site 148, O 133 (In3)", "note": "Its form leaves a lasting rearrangement of the film.", "r²SCAN, whole hole": 538.08, "LAK, whole hole": 538.03}, {"note": "Its form leaves a lasting rearrangement of the film.", "r²SCAN, whole hole": 537.85, "r²SCAN, half a hole": 537.84, "LAK, whole hole": 537.82}, {"member": "cell 6, site 116, O 77 (InZn3)", "note": "Its form lies over another that a wider search found at its site.", "r²SCAN, whole hole": 538.52, "r²SCAN, half a hole": 538.68, "LAK, whole hole": 538.45}, {"member": "cell 6, site 116, from a later search, O 77 (InZn3)", "note": "Its form leaves a lasting rearrangement of the film.", "r²SCAN, whole hole": 538.8, "r²SCAN, half a hole": 539.03, "LAK, whole hole": 538.72}, {"member": "cell 6, site 132, O 92 (In2Zn2)", "r²SCAN, whole hole": 538.07, "r²SCAN, half a hole": 538.09, "LAK, whole hole": 538.0}, {"member": "cell 6, site 148, O 98 (InZn3)", "r²SCAN, whole hole": 538.34, "r²SCAN, half a hole": 538.46, "LAK, whole hole": 538.28}, {"r²SCAN, whole hole": 537.9, "r²SCAN, half a hole": 537.97, "LAK, whole hole": 537.87}, {"member": "cell 7, site 108, O 77 (In3)", "note": "Its form lies over another that a wider search found at its site. Its form relaxes to another structure in HSE06.", "r²SCAN, whole hole": 538.01, "r²SCAN, half a hole": 537.94, "LAK, whole hole": 537.97}, {"member": "cell 7, site 108, from a later search, O 74 (In3)", "note": "Its form leaves a lasting rearrangement of the film.", "r²SCAN, whole hole": 538.2, "r²SCAN, half a hole": 538.19}, {"note": "Its form leaves a lasting rearrangement of the film."}, {"member": "cell 7, site 147, O 129 (InZn3)", "note": "Its form leaves a lasting rearrangement of the film.", "r²SCAN, whole hole": 538.74, "r²SCAN, half a hole": 538.88, "LAK, whole hole": 538.67}, {"member": "cell 7, site 151, O 84 (InZn3)", "note": "Its form leaves a lasting rearrangement of the film. Its form lies over another that a wider search found at its site.", "r²SCAN, whole hole": 538.51, "r²SCAN, half a hole": 538.63, "LAK, whole hole": 538.44}, {"member": "cell 7, site 151, from a later search, O 138 (In3Zn)", "r²SCAN, whole hole": 538.47, "r²SCAN, half a hole": 538.51, "LAK, whole hole": 538.43}]}, {"quantity": "the change from the perfect film in the edge of the most changed O within 4 Å at charge +2, in eV", "methods_and_checks": ["Plane-wave PAW DFT in VASP 6.6.1, with the potentials In_d, Ga_d_GW, Zn, O and H, at 450 eV, in a periodic amorphous cell of about 72 metal atoms, made self-consistent at the one k-point (¼, ¼, ¼). Each run begins with a rough one in PBEsol, which in a charged cell gives a BRMIX warning, as it starts from neutral atoms. Every run is a single point at a structure that r²SCAN relaxed in our DFT code, in a cell that a learned potential had quenched. A defect's structure is a minimum from a search about one site. It needn't be the lowest there, nor its charge the stable one. The cell has one defect for about 100 O, and a uniform background cancels any charge. Its O are matched to the perfect film's by the least movement, which also names any vacant site, and a distance from the defect is from the nearest of that site and its H. The O K edge is the absorption of X-rays by one O's 1s electron, in the dipole approximation, as the mean of three polarisations. The cell is made self-consistent, without spin, with a whole 1s electron or half of one taken from that O and from the cell, in the meta-GGA r²SCAN or LAK. With that density held, the empty levels are found at four special k-points. A line's energy is its level, plus the cost in total energy of the whole hole in the same functional, plus one constant for each method, which puts crystalline ZnO's highest peak at 537.6 eV, the median of seven published spectra, which span 1.1 eV. Lines are Gaussians, 1 eV wide at half height, and there are no vibrations or excitations of a second electron. Everything is for 528 to 548 eV. The edge is where the cross-section first reaches 0.25 Mb, the mean energy is weighted by it, and a peak is a maximum that stands out by 3% of the highest. An initial-state shift is the depth of r²SCAN's 1s level with no hole, less the mean in the perfect cell. For that, the levels of the half of the atoms that lie furthest from the defect are aligned with the perfect cell's. The O is the hydroxyl's, or at a vacancy the one within 4 Å whose level the vacancy changes most, up or down. It's compared with the O at the same site of the perfect film. A film's spectrum would be the mean over all its O. The initial-state shifts aren't corrected for the charged defect's periodic images or background. In, Ga and Zn count as bonded to O within 2.65, 2.35 and 2.5 Å, and to H within 2.45, 2.2 and 2.25, and H to O within 1.3. At three sites in r²SCAN with a whole hole, a 3×3×3 mesh in place of the four k-points changed the cross-section by 1% on average, and moved the edge and peaks by at most 0.1 eV, though a faint peak can come or go. No larger cell was tried, and no second code has repeated a spectrum. Six measured peaks of crystalline β-Ga₂O₃, In₂O₃ and Mg(OH)₂ were compared with our nearest ones. On the scale that we had fixed beforehand, from the highest peaks of ZnO and MgO, r²SCAN's with a whole hole were 1.0 eV off on average, or 30% of the peaks' spacing, which misses our bar of 15%. That matched different peaks of MgO, so after seeing the spectra we set the scale here on ZnO alone. On it the miss is 0.5 eV (15%) with a whole hole in either functional, which is no fresh test. Half a hole does as well on the oxides, but gives no separate first peak in the hydroxide. The heights weren't checked, and we found no measured spectrum of a film like these or of a defect."], "members": [{"r²SCAN, whole hole": -0.27, "r²SCAN, half a hole": -0.29, "LAK, whole hole": -0.32}, {"member": "cell 1, site 76, O 90 (In3Zn)", "r²SCAN, half a hole": -0.14, "LAK, whole hole": -0.19}, {"member": "cell 1, site 87, O 104 (In2Zn2)", "LAK, whole hole": 0.21}, {"r²SCAN, whole hole": -0.29, "r²SCAN, half a hole": -0.35, "LAK, whole hole": -0.3}, {"member": "cell 2, site 108, O 107 (In3Zn)", "r²SCAN, half a hole": -0.34, "LAK, whole hole": -0.31}, {"member": "cell 2, site 135, O 96 (In4)", "r²SCAN, whole hole": -0.2, "r²SCAN, half a hole": -0.15}, {"member": "cell 2, site 75, O 77 (In2Zn2)", "r²SCAN, whole hole": -0.38, "r²SCAN, half a hole": -0.43, "LAK, whole hole": -0.45}, {"member": "cell 2, site 93, O 100 (In2Zn2)", "r²SCAN, whole hole": -0.52, "r²SCAN, half a hole": -0.63, "LAK, whole hole": -0.59}, {"r²SCAN, whole hole": 0.0, "r²SCAN, half a hole": 0.06, "LAK, whole hole": -0.07}, {"r²SCAN, whole hole": -0.48, "r²SCAN, half a hole": -0.42, "LAK, whole hole": -0.55}, {"note": "Its form leaves a lasting rearrangement of the film. Its form lies over another that a wider search found at its site. Its form relaxes to another structure in HSE06.", "r²SCAN, whole hole": 0.19, "r²SCAN, half a hole": 0.25}, {"r²SCAN, whole hole": -0.14, "r²SCAN, half a hole": -0.21, "LAK, whole hole": -0.19}, {"member": "cell 3, site 90, O 88 (InZn2)", "note": "Its form lies over another that a wider search found at its site."}, {"note": "Its form leaves a lasting rearrangement of the film.", "r²SCAN, whole hole": -0.78, "r²SCAN, half a hole": -0.95, "LAK, whole hole": -0.79}, {"member": "cell 4, site 126, O 108 (In3Zn)", "note": "Its form leaves a lasting rearrangement of the film. Its form relaxes to another structure in HSE06.", "r²SCAN, whole hole": -0.1, "r²SCAN, half a hole": -0.2, "LAK, whole hole": -0.17}, {"r²SCAN, half a hole": 0.38, "LAK, whole hole": 0.24}, {"member": "cell 4, site 161, O 99 (In3)", "note": "Its form leaves a lasting rearrangement of the film. Its form lies over another that a wider search found at its site.", "r²SCAN, whole hole": -0.31}, {"r²SCAN, whole hole": -1.15, "r²SCAN, half a hole": -1.11, "LAK, whole hole": -1.24}, {"r²SCAN, whole hole": -0.19}, {"member": "cell 5, site 148, O 133 (In3)", "note": "Its form leaves a lasting rearrangement of the film.", "r²SCAN, half a hole": -0.31, "LAK, whole hole": -0.32}, {"note": "Its form leaves a lasting rearrangement of the film.", "r²SCAN, whole hole": -0.14}, {"member": "cell 6, site 116, O 77 (InZn3)", "note": "Its form lies over another that a wider search found at its site.", "r²SCAN, whole hole": -0.38, "r²SCAN, half a hole": -0.17, "LAK, whole hole": -0.46}, {"member": "cell 6, site 116, from a later search, O 77 (InZn3)", "note": "Its form leaves a lasting rearrangement of the film.", "r²SCAN, whole hole": 0.42, "r²SCAN, half a hole": 0.54, "LAK, whole hole": 0.37}, {"member": "cell 6, site 132, O 92 (In2Zn2)", "r²SCAN, half a hole": 0.02, "LAK, whole hole": 0.05}, {"member": "cell 6, site 148, O 98 (InZn3)", "r²SCAN, whole hole": -1.12, "r²SCAN, half a hole": -1.09, "LAK, whole hole": -1.3}, {"r²SCAN, whole hole": 0.66, "r²SCAN, half a hole": 0.48, "LAK, whole hole": 0.7}, {"member": "cell 7, site 108, O 77 (In3)", "note": "Its form lies over another that a wider search found at its site. Its form relaxes to another structure in HSE06.", "r²SCAN, whole hole": 0.02, "r²SCAN, half a hole": 0.03, "LAK, whole hole": 0.02}, {"member": "cell 7, site 108, from a later search, O 74 (In3)", "note": "Its form leaves a lasting rearrangement of the film.", "r²SCAN, whole hole": 0.08, "r²SCAN, half a hole": 0.1, "LAK, whole hole": 0.08}, {"note": "Its form leaves a lasting rearrangement of the film."}, {"member": "cell 7, site 147, O 129 (InZn3)", "note": "Its form leaves a lasting rearrangement of the film.", "r²SCAN, whole hole": -0.31, "r²SCAN, half a hole": -0.27, "LAK, whole hole": -0.37}, {"member": "cell 7, site 151, O 84 (InZn3)", "note": "Its form leaves a lasting rearrangement of the film. Its form lies over another that a wider search found at its site.", "r²SCAN, whole hole": 0.41, "r²SCAN, half a hole": 0.55, "LAK, whole hole": 0.35}, {"member": "cell 7, site 151, from a later search, O 138 (In3Zn)", "r²SCAN, whole hole": -0.09, "r²SCAN, half a hole": -0.08, "LAK, whole hole": -0.19}]}, {"quantity": "the change from the perfect film in the mean energy of the most changed O within 4 Å at charge +2, in eV", "methods_and_checks": ["Plane-wave PAW DFT in VASP 6.6.1, with the potentials In_d, Ga_d_GW, Zn, O and H, at 450 eV, in a periodic amorphous cell of about 72 metal atoms, made self-consistent at the one k-point (¼, ¼, ¼). Each run begins with a rough one in PBEsol, which in a charged cell gives a BRMIX warning, as it starts from neutral atoms. Every run is a single point at a structure that r²SCAN relaxed in our DFT code, in a cell that a learned potential had quenched. A defect's structure is a minimum from a search about one site. It needn't be the lowest there, nor its charge the stable one. The cell has one defect for about 100 O, and a uniform background cancels any charge. Its O are matched to the perfect film's by the least movement, which also names any vacant site, and a distance from the defect is from the nearest of that site and its H. The O K edge is the absorption of X-rays by one O's 1s electron, in the dipole approximation, as the mean of three polarisations. The cell is made self-consistent, without spin, with a whole 1s electron or half of one taken from that O and from the cell, in the meta-GGA r²SCAN or LAK. With that density held, the empty levels are found at four special k-points. A line's energy is its level, plus the cost in total energy of the whole hole in the same functional, plus one constant for each method, which puts crystalline ZnO's highest peak at 537.6 eV, the median of seven published spectra, which span 1.1 eV. Lines are Gaussians, 1 eV wide at half height, and there are no vibrations or excitations of a second electron. Everything is for 528 to 548 eV. The edge is where the cross-section first reaches 0.25 Mb, the mean energy is weighted by it, and a peak is a maximum that stands out by 3% of the highest. An initial-state shift is the depth of r²SCAN's 1s level with no hole, less the mean in the perfect cell. For that, the levels of the half of the atoms that lie furthest from the defect are aligned with the perfect cell's. The O is the hydroxyl's, or at a vacancy the one within 4 Å whose level the vacancy changes most, up or down. It's compared with the O at the same site of the perfect film. A film's spectrum would be the mean over all its O. The initial-state shifts aren't corrected for the charged defect's periodic images or background. In, Ga and Zn count as bonded to O within 2.65, 2.35 and 2.5 Å, and to H within 2.45, 2.2 and 2.25, and H to O within 1.3. At three sites in r²SCAN with a whole hole, a 3×3×3 mesh in place of the four k-points changed the cross-section by 1% on average, and moved the edge and peaks by at most 0.1 eV, though a faint peak can come or go. No larger cell was tried, and no second code has repeated a spectrum. Six measured peaks of crystalline β-Ga₂O₃, In₂O₃ and Mg(OH)₂ were compared with our nearest ones. On the scale that we had fixed beforehand, from the highest peaks of ZnO and MgO, r²SCAN's with a whole hole were 1.0 eV off on average, or 30% of the peaks' spacing, which misses our bar of 15%. That matched different peaks of MgO, so after seeing the spectra we set the scale here on ZnO alone. On it the miss is 0.5 eV (15%) with a whole hole in either functional, which is no fresh test. Half a hole does as well on the oxides, but gives no separate first peak in the hydroxide. The heights weren't checked, and we found no measured spectrum of a film like these or of a defect."], "members": [{"r²SCAN, half a hole": -0.2, "LAK, whole hole": -0.17}, {"member": "cell 1, site 76, O 90 (In3Zn)", "r²SCAN, whole hole": 0.01, "r²SCAN, half a hole": -0.06, "LAK, whole hole": 0.0}, {"member": "cell 1, site 87, O 104 (In2Zn2)", "r²SCAN, whole hole": 0.27}, {"r²SCAN, whole hole": -0.57, "r²SCAN, half a hole": -0.61, "LAK, whole hole": -0.54}, {"member": "cell 2, site 108, O 107 (In3Zn)", "r²SCAN, whole hole": -0.13, "r²SCAN, half a hole": -0.25}, {"member": "cell 2, site 135, O 96 (In4)", "r²SCAN, whole hole": 0.02, "r²SCAN, half a hole": -0.06, "LAK, whole hole": -0.01}, {"member": "cell 2, site 75, O 77 (In2Zn2)", "LAK, whole hole": -0.14}, {"member": "cell 2, site 93, O 100 (In2Zn2)", "r²SCAN, whole hole": -0.01, "r²SCAN, half a hole": -0.02, "LAK, whole hole": -0.05}, {"r²SCAN, half a hole": 0.11, "LAK, whole hole": 0.13}, {"r²SCAN, whole hole": -0.07, "LAK, whole hole": -0.11}, {"note": "Its form leaves a lasting rearrangement of the film. Its form lies over another that a wider search found at its site. Its form relaxes to another structure in HSE06.", "r²SCAN, whole hole": 0.24, "r²SCAN, half a hole": 0.27, "LAK, whole hole": 0.24}, {"r²SCAN, whole hole": -0.01, "r²SCAN, half a hole": -0.09, "LAK, whole hole": -0.03}, {"member": "cell 3, site 90, O 88 (InZn2)", "note": "Its form lies over another that a wider search found at its site.", "r²SCAN, half a hole": -0.2}, {"note": "Its form leaves a lasting rearrangement of the film.", "r²SCAN, whole hole": -0.11, "LAK, whole hole": -0.1}, {"member": "cell 4, site 126, O 108 (In3Zn)", "note": "Its form leaves a lasting rearrangement of the film. Its form relaxes to another structure in HSE06.", "r²SCAN, whole hole": -0.08, "r²SCAN, half a hole": -0.08, "LAK, whole hole": -0.08}, {"r²SCAN, whole hole": 0.06, "r²SCAN, half a hole": 0.01, "LAK, whole hole": 0.01}, {"member": "cell 4, site 161, O 99 (In3)", "note": "Its form leaves a lasting rearrangement of the film. Its form lies over another that a wider search found at its site.", "r²SCAN, whole hole": 0.4, "r²SCAN, half a hole": 0.44, "LAK, whole hole": 0.35}, {"r²SCAN, whole hole": -0.72, "r²SCAN, half a hole": -0.91, "LAK, whole hole": -0.76}, {"r²SCAN, whole hole": -0.05, "r²SCAN, half a hole": -0.19, "LAK, whole hole": -0.14}, {"member": "cell 5, site 148, O 133 (In3)", "note": "Its form leaves a lasting rearrangement of the film.", "r²SCAN, whole hole": 0.27, "r²SCAN, half a hole": 0.22, "LAK, whole hole": 0.27}, {"note": "Its form leaves a lasting rearrangement of the film.", "r²SCAN, whole hole": -0.42, "r²SCAN, half a hole": -0.58, "LAK, whole hole": -0.44}, {"member": "cell 6, site 116, O 77 (InZn3)", "note": "Its form lies over another that a wider search found at its site.", "r²SCAN, whole hole": -0.32, "LAK, whole hole": -0.34}, {"member": "cell 6, site 116, from a later search, O 77 (InZn3)", "note": "Its form leaves a lasting rearrangement of the film.", "r²SCAN, whole hole": -0.04, "r²SCAN, half a hole": -0.05, "LAK, whole hole": -0.07}, {"member": "cell 6, site 132, O 92 (In2Zn2)", "r²SCAN, whole hole": -0.3, "r²SCAN, half a hole": -0.37, "LAK, whole hole": -0.34}, {"member": "cell 6, site 148, O 98 (InZn3)", "r²SCAN, whole hole": 0.2, "r²SCAN, half a hole": 0.07, "LAK, whole hole": 0.17}, {"r²SCAN, whole hole": -0.41, "r²SCAN, half a hole": -0.34, "LAK, whole hole": -0.41}, {"member": "cell 7, site 108, O 77 (In3)", "note": "Its form lies over another that a wider search found at its site. Its form relaxes to another structure in HSE06.", "r²SCAN, whole hole": -0.1, "LAK, whole hole": -0.11}, {"member": "cell 7, site 108, from a later search, O 74 (In3)", "note": "Its form leaves a lasting rearrangement of the film.", "r²SCAN, whole hole": -0.05, "r²SCAN, half a hole": -0.07, "LAK, whole hole": -0.06}, {"note": "Its form leaves a lasting rearrangement of the film."}, {"member": "cell 7, site 147, O 129 (InZn3)", "note": "Its form leaves a lasting rearrangement of the film.", "r²SCAN, whole hole": 0.07, "r²SCAN, half a hole": 0.02, "LAK, whole hole": 0.06}, {"member": "cell 7, site 151, O 84 (InZn3)", "note": "Its form leaves a lasting rearrangement of the film. Its form lies over another that a wider search found at its site.", "r²SCAN, whole hole": 0.11, "LAK, whole hole": 0.07}, {"member": "cell 7, site 151, from a later search, O 138 (In3Zn)", "r²SCAN, whole hole": 0.06, "r²SCAN, half a hole": -0.02, "LAK, whole hole": 0.03}]}]}